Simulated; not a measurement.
{"formula": "Be2Ge2AsP3", "space_group": "C2", "property": "Pockels effect", "method": {"name": "r²SCAN perturbation theory for χ⁽²⁾, the Raman tensors, the Born charges and the vibrations at Γ, in a clamped cell at 0 K and at low optical frequency", "program": "The DFT code, with our own scripts for combining those by Veithen, Gonze and Ghosez's formula", "known_error": "In our tests on three crystals whose gaps in r²SCAN are under 1.5 eV, CdSe's r was 0.9 times the measured one, GaAs's 1.4 times, and CuCl's had the wrong sign."}, "notes": ["r is in Voigt's notation, with x along a, y along b and z normal to both. Symmetry gives the entries that aren't listed, and all change sign in the inverted crystal.", "Each largest value is over all polarisations of the light and directions of the field. The field's sense, which isn't given, is the one that makes r positive, and its parts' signs follow that.", "A field E changes the refractive index n by −n³rE/2.", "The electrons' and the ions' parts are given for the six largest entries only."], "values": {"largest_r_pm_per_V": 1.32, "largest_n3r_pm_per_V": 42.1, "largest_n3r_over_the_permittivity_along_the_field_pm_per_V": 3.78, "of_the_largest_r": {"light_polarised": "at θ = 70° from z and φ = 143° from x", "field": "at θ = 77° from z and φ = 144° from x", "electrons_part_pm_per_V": 1.74, "ions_part_pm_per_V": -0.42, "clamped_permittivity_along_the_field": 11.2, "vibrations_that_give_most": [{"frequency_cm-1": 557, "part_pm_per_V": -0.27, "kinetic_energy": "84% on Be and 13% on P"}, {"frequency_cm-1": 170, "part_pm_per_V": 0.22, "kinetic_energy": "59% on As and 29% on Ge"}, {"frequency_cm-1": 392, "part_pm_per_V": -0.22, "kinetic_energy": "79% on P and 20% on Ge"}]}, "r_pm_per_V": {"r12": -0.87, "r61": -0.83, "r41": 0.83, "r43": 0.75, "r52": 0.74, "r32": 0.71, "r63": 0.7, "r22": 0.04}, "electrons_parts_pm_per_V": {"r12": -1.14, "r61": -1.16, "r41": 0.91, "r43": 0.91, "r52": 0.92, "r32": 0.93}, "ions_parts_pm_per_V": {"r12": 0.28, "r61": 0.32, "r41": -0.09, "r43": -0.16, "r52": -0.17, "r32": -0.22}, "refractive_indices_for_light_polarised": {"at θ = 24° from z and φ = 0° from x": 3.13, "along b": 3.159, "at θ = 66° from z and φ = 180° from x": 3.176}}, "structure": {"cell": {"a": 11.739, "b": 5.235, "c": 5.241, "beta": 116.47}, "sites": [["Be", "4c", 0.1283, 0, 0.87], ["Ge", "4c", 0.1265, 0.513, 0.3815], ["As", "2a", 0, 0.2265, 0], ["P", "2b", 0, 0.7838, 0.5], ["P", "4c", 0.2499, 0.2571, 0.7739]], "relaxed_in": "r²SCAN", "starting_structure": "a calculated one from the Open Quantum Materials Database"}, "ground_state": {"method": "r²SCAN", "program": "dft", "energy_above_hull_meV_per_atom": 4, "magnetic_order": "none"}, "notes_on_the_results": {"notes": ["The electrons' response keeps r²SCAN's own gap, which is about 1.1 eV on its k-mesh, though a mesh can miss the band edges. The cell is clamped, as above its acoustic resonances, so the part that a piezoelectric strain adds is left out.", "The product n³r is largest for about the same light and field as r.", "The ratio of n³r to the clamped permittivity along the field is largest for about the same light and field as r.", "The remaining notes are on the crystal's structure and ground state.", "At its size, the gap in r²SCAN is typically 20 to 40% too narrow, by our tests, and can be under half the real one."]}, "run_times": {"this_property": ["r²SCAN DFPT Raman tensors and χ⁽²⁾ with their ground state (8 atoms, 5×5×5 k-mesh, 10×10×10 k-mesh for the density and further k-points of its own for the field's response): 5.2 min on 16 vCPUs (AMD EPYC).", "r²SCAN DFPT Γ-point phonons, permittivity and Born charges with their ground state (8 atoms, 147 k-points, 9×9×9 k-mesh for the density and further k-points of its own for the field's response): 51 s on 16 vCPUs (AMD EPYC).", "Together these used 97 vCPU-minutes."]}}